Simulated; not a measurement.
{"formula": "K2Ag", "space_group": "P6/mmm", "property": "Bader charges", "method": {"name": "r²SCAN, with Bader's analysis of the density", "program": "our DFT code", "known_error": "In our tests on over 100 crystals, our DFT code's and VASP's mean charges of an element differed by 0.01 e in the median, and by about 0.3 e at most, in perchlorates, where our DFT code's match a calculation with all the electrons."}, "notes": ["A Bader charge is not an oxidation state: in a salt it's usually smaller, and in an alloy it also counts how the atoms share the space.", "Our own script averages the atoms' charges, and gives any maximum of the density on a bond between two like atoms of a non-metal or metalloid to those atoms.", "Electrons between the atoms, as in an electride, count as an atom's unless the density has a maximum there."], "caution": "The crystal's structure or ground state is in some doubt; see the notes after the results.", "values": {"mean_charges_e": {"K": 0.64, "Ag": -1.29}, "mean_basin_volumes_Å3": {"K": 26.6, "Ag": 60.5}}, "structure": {"cell": {"a": 5.864, "c": 3.819}, "sites": [["K", "2c", "1/3", "2/3", 0], ["Ag", "1b", 0, 0, 0.5]], "relaxed_in": "r²SCAN", "starting_structure": "a calculated one from the Materials Cloud three-dimensional crystals database, as copied in the data set Massive Atomic Diversity"}, "ground_state": {"method": "r²SCAN", "program": "our DFT code", "energy_above_hull_meV_per_atom": 222, "magnetic_order": "none"}, "notes_on_the_results": {"notes": ["The remaining notes are on the crystal's structure and ground state.", "Another structure of this formula, one from Alexandria in space group P-1, lies 184 meV per atom below the crystal."]}, "run_times": {"this_property": ["Our DFT code, r²SCAN single point with Bader charges (3 atoms, 2,448 k-points): 10 s on 4 vCPUs (AMD EPYC)."]}}